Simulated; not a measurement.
{"formula": "HfZrAu", "space_group": "P4/mmm", "property": "Bader charges", "method": {"name": "r²SCAN, with Bader's analysis of the density", "program": "our DFT code", "known_error": "In our tests on over 100 crystals, our DFT code's and VASP's mean charges of an element differed by 0.01 e in the median, and by about 0.3 e at most, in perchlorates, where our DFT code's match a calculation with all the electrons."}, "notes": ["Sites are numbered by element in the order of the structure's list, and are given only where an element's atoms differ by 0.05 e or more.", "A Bader charge is not an oxidation state: in a salt it's usually smaller, and in an alloy it also counts how the atoms share the space.", "Our own script averages the atoms' charges, and gives any maximum of the density on a bond between two like atoms of a non-metal or metalloid to those atoms.", "Electrons between the atoms, as in an electride, count as an atom's unless the density has a maximum there.", "The values leave out spin–orbit coupling."], "caution": "Some of these results are doubtful; see the notes after them.", "values": {"mean_charges_e": {"Hf": null, "Zr": null, "Au": -1.52}, "charges_of_unlike_sites_e": {"Au1": -1.47, "Au2": -1.58}, "mean_basin_volumes_Å3": {"Hf": 18.5, "Zr": 17.0, "Au": 25.2}, "electrons_outside_the_atoms_per_formula_unit": null}, "structure": {"cell": {"a": 3.261, "c": 11.69}, "sites": [["Hf", "2g", 0, 0, 0.341], ["Zr", "2h", 0.5, 0.5, 0.1629], ["Au", "1a", 0, 0, 0], ["Au", "1d", 0.5, 0.5, 0.5]], "relaxed_in": "r²SCAN", "starting_structure": "a calculated one from the Open Quantum Materials Database"}, "ground_state": {"method": "r²SCAN", "program": "our DFT code", "energy_above_hull_meV_per_atom": 5, "magnetic_order": "none"}, "notes_on_the_results": {"notes": ["The density has maxima away from the nuclei, whose 0.29 electrons per formula unit belong to no atom.", "Some are so faint that a small change of the density could remove them. Hf has +0.78 e with them and about +0.63 without and Zr has +1.03 e with them and about +0.89 without, so these charges are not settled.", "The basins leave out 2% of the cell, where the density is under 0.001 electrons per bohr³ or belongs to no atom.", "The remaining notes are on the crystal's structure and ground state.", "The crystal lies 5 meV per atom above another structure of this formula, one from OQMD in space group I4mm."]}, "run_times": {"this_property": ["Our DFT code, r²SCAN single point with Bader charges (6 atoms, 726 k-points): 32 s on 4 vCPUs (AMD EPYC)."]}}